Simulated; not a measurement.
{"formula": "La3Sb2Te", "space_group": "Immm", "property": "electric field gradients and quadrupole couplings", "method": {"name": "r²SCAN+rVV10", "program": "dft", "known_error": "In our tests on 74 crystals, 83 quadrupole couplings of various elements lay typically 10% from the measured ones, and within 25% four times in five, though small ones can be far off."}, "notes": ["The gradients are for atoms at rest. Vzz is the tensor's principal value of largest size. A coupling is the size of eQVzz/h, for the isotope's tabulated quadrupole moment Q (Stone, IAEA, INDC(NDS)-0833, 2021). A site's number counts its element's sites in the structure's order.", "Spin–orbit coupling is left out, which can move the gradients at and beside Sb and Te. In our tests it moved some heavy elements' by next to nothing, and Bi's in Bi₂Se₃ by over half."], "caution": "Some of these results are doubtful; see the notes after them.", "values": {"sites": {"La1": {"Vzz_1e21_V_per_m2": 5.77, "asymmetry": 0.06, "isotope": "139La", "quadrupole_coupling_size_MHz": 28.7, "highest_NQR_line_MHz": 6.15}, "La2": {"Vzz_1e21_V_per_m2": -3.14, "asymmetry": 0.16, "isotope": "139La", "quadrupole_coupling_size_MHz": 15.6, "highest_NQR_line_MHz": 3.34}, "Sb": {"Vzz_1e21_V_per_m2": 1.14, "asymmetry": 0.84, "Vzz_axis": "along b (towards a neighbouring La)", "isotope": "121Sb", "quadrupole_coupling_size_MHz": 15.0, "highest_NQR_line_MHz": 4.06}, "Te": {"Vzz_1e21_V_per_m2": -2.07, "asymmetry": 0.81}}}, "structure": {"cell": {"a": 4.603, "b": 6.502, "c": 13.808}, "sites": [["La", "2a", 0, 0, 0], ["La", "4i", 0, 0, 0.3288], ["Sb", "4j", 0.5, 0, 0.1654], ["Te", "2d", 0.5, 0, 0.5]], "relaxed_in": "r²SCAN+rVV10", "starting_structure": "a calculated one from the Alexandria database"}, "ground_state": {"method": "r²SCAN+rVV10", "program": "dft", "energy_above_hull_meV_per_atom": 0, "magnetic_order": "none"}, "notes_on_the_results": {"notes": ["By Löwdin's projections, Sb's p orbital along the axis of Vzz holds 1.30 electrons, and the two across it 1.30 each on average. These counts move charge from anions to cations, so they compare only between sites with like neighbours, and to about 0.03 electron. In our tests an imbalance of under 0.2 electron followed the gradient poorly.", "At La1, La2 and Te, a coarser mesh of k-points may change the gradient by up to a quarter, or by 0.04 × 10²¹ V/m² where it is small.", "Where the asymmetry is near 1, Vzz's sign and axis say little."]}, "run_times": {"this_property": ["r²SCAN+rVV10 single point with electric field gradients, 2 runs (6 atoms): 12 s (960 k-points) and 20 s (1,944 k-points) on 16 vCPUs (AMD EPYC).", "r²SCAN+rVV10 single point (6 atoms, 480 k-points): 43 s on 4 vCPUs (AMD EPYC).", "Together these used 11 vCPU-minutes."]}}